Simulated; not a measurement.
{"formula": "Ba5Bi5O13", "space_group": "C2", "property": "band gap under pressure", "method": {"name": "r²SCAN, from cells of slightly less and more volume with the shape and atoms relaxed, at 0 K", "program": "dft", "known_error": "In our tests of r²SCAN on nine mostly stiff crystals without moments, the gap's dE/d ln V was on average 1.0 eV from the measured one and its dE/dP 7 meV per GPa, though a soft crystal's error per GPa can be many times that."}, "notes": ["The slopes leave out spin–orbit coupling, which can change them."], "caution": "Some of these results are doubtful; see the notes after them.", "values": {"gap_slope_with_pressure_meV_per_GPa": null, "gap_slope_with_log_volume_eV": null, "least_direct_gap_slope_with_log_volume_eV": null, "hydrostatic_bulk_modulus_GPa": 48.0}, "structure": {"cell": {"a": 11.173, "b": 5.968, "c": 25.743, "beta": 101.4}, "sites": [["Ba", "4c", 0.0409, 0.0575, 0.1513], ["Ba", "4c", 0.0745, 0.4607, 0.649], ["Ba", "4c", 0.148, 0.9033, 0.4594], ["Ba", "4c", 0.1572, 0.6026, 0.954], ["Ba", "4c", 0.2214, 0.5, 0.2501], ["Bi", "2a", 0, 0.1009, 0], ["Bi", "2b", 0, 0.4258, 0.5], ["Bi", "4c", 0.0746, 0.9826, 0.3012], ["Bi", "4c", 0.1177, 0.5221, 0.8006], ["Bi", "4c", 0.1906, 0.5795, 0.1029], ["Bi", "4c", 0.2265, 0.9309, 0.6059], ["O", "4c", -0.0001, 0.7844, 0.2344], ["O", "4c", 0.0137, 0.2747, 0.2442], ["O", "4c", 0.0883, 1.0002, 0.6683], ["O", "4c", 0.0295, 0.5971, 0.1326], ["O", "4c", 0.1224, 0.8679, 0.0427], ["O", "4c", 0.0773, 0.7048, 0.551], ["O", "4c", 0.1483, 0.2106, 0.5679], ["O", "4c", 0.1074, 0.1165, 0.9423], ["O", "4c", 0.1608, 0.4023, 0.4544], ["O", "4c", 0.1262, 0.3662, 0.039], ["O", "4c", 0.2483, 0.7941, 0.8442], ["O", "4c", 0.1339, 0.6541, 0.3439], ["O", "4c", 0.2302, 0.5102, 0.7432]], "relaxed_in": "r²SCAN", "starting_structure": "a calculated one from the Materials Project"}, "ground_state": {"method": "r²SCAN", "program": "dft", "energy_above_hull_meV_per_atom": 57, "band_gap_eV": 0.64, "band_gap_with_spin_orbit_eV": 0.63, "magnetic_order": "none"}, "notes_on_the_results": {"notes": ["With 2% less and more volume (steps of 0.02 in ln V), and the shape and atoms relaxed, the pressure changes by +1.06 and −0.86 GPa, which is a bulk modulus of 48.0 GPa. Each 1% of volume changes a by 0.46%, b by 0.07% and c by 0.50%, and the angles too.", "The r²SCAN gap changes by −113 meV when squeezed and by +143 meV when stretched. Those make no single slope. The squeezed side alone gives a dE/d ln V of 5.65 eV and the stretched side 7.15, and neither counts as a result.", "The least direct gap changes by −113 meV when squeezed and by +143 meV when stretched. Those make no single slope. The squeezed side alone gives a dE/d ln V of 5.65 eV and the stretched side 7.15, and neither counts as a result.", "Its elastic constants didn't settle whether the structure is mechanically stable, and these results are for it with its symmetry kept.", "The remaining notes are on the crystal's structure and ground state.", "The crystal's relaxation moved far from the starting structure.", "The ground state's band edges weren't searched for again with spin–orbit coupling, so its gap with that may be too wide.", "At its size, the gap in r²SCAN is typically 20 to 40% too narrow, by our tests, and can be under half the real one."]}, "run_times": {"this_property": ["r²SCAN relaxation in a fixed cell, 9 runs (46 atoms, 60 k-points): from 99 s (7 steps) to 7.3 min (10 steps) on 16 vCPUs, summing to 46 min.", "r²SCAN single point with band energies, 3 runs (46 atoms, 36 k-points, bands at 28 k-points): 24 to 73 s each on 16 vCPUs, summing to 2.7 min.", "Together these used 13 vCPU-hours."]}}